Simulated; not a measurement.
{"formula": "CH7N9", "space_group": "P2_1/c", "property": "spin–orbit splittings at the band edges", "method": {"name": "r²SCAN with spin–orbit coupling", "program": "dft", "known_error": "In our tests on 11 semiconductors with no atom heavier than tellurium, r²SCAN's split-off energies were typically 5% under the measured ones (in Carrier and Wei, arXiv:cond-mat/0403409), while its gaps are usually too narrow, and its spin splittings have had only one test against measurement (Sakano et al., arXiv:1205.3005)."}, "notes": ["The bands, and so the gap, were made self-consistent with spin–orbit coupling, with no atom moved.", "The crystal has an inversion, which with time reversal keeps every level twofold, so no band's spins are split.", "Coordinates of k are in the reciprocal axes of the conventional cell.", "The remaining notes are on the crystal's structure and ground state.", "In a crystal of molecules, the gap in r²SCAN+rVV10 was typically 35 to 45% narrower than by G₀W₀ in our tests."], "structure": {"cell": {"a": 8.169, "b": 6.81, "c": 12.659, "beta": 118.65}, "sites": [["C", "4e", 0.0557, 0.0989, 0.3998], ["H", "4e", 0.0238, 0.1833, 0.6435], ["H", "4e", 0.133, 0.6821, 0.6872], ["H", "4e", 0.1899, 0.028, 0.0466], ["H", "4e", 0.2126, 0.5804, 0.2339], ["H", "4e", 0.2109, 0.6505, 0.9682], ["H", "4e", 0.266, 0.0178, 0.9479], ["H", "4e", 0.3148, 0.1566, 0.5376], ["N", "4e", 0.0853, 0.5935, 0.9085], ["N", "4e", 0.1077, 0.6716, 0.1809], ["N", "4e", 0.167, 0.0783, 0.9649], ["N", "4e", 0.1937, 0.2181, 0.473], ["N", "4e", 0.2707, 0.2311, 0.2505], ["N", "4e", 0.3258, 0.047, 0.2665], ["N", "4e", 0.402, 0.1614, 0.8355], ["N", "4e", 0.4615, 0.7198, 0.0954], ["N", "4e", 0.4916, 0.0398, 0.362]], "relaxed_in": "r²SCAN+rVV10", "starting_structure": "a measured one from the Crystallography Open Database"}, "values": {"r²SCAN_gap_without_the_coupling_eV": 4.93, "r²SCAN_gap_with_the_coupling_eV": 4.93, "valence_top_at": "zone-boundary point k = (0.5, 0, 0)", "conduction_bottom_at": "zone-boundary point k = (0.5, 0, 0)", "valence_spin_splitting_meV": 0, "valence_spin_splitting_coefficient_α_eV_Å": 0, "conduction_spin_splitting_meV": 0, "conduction_spin_splitting_coefficient_α_eV_Å": 0}, "ground_state": {"method": "r²SCAN+rVV10", "program": "dft", "energy_above_hull_meV_per_atom": 202, "magnetic_order": "none"}, "notes_on_the_results": {"notes": ["Without the coupling, neither edge is a threefold level that lies clear of the other bands, so no split-off energy is given.", "The remaining notes are on the crystal's structure and ground state.", "Its volume ends 5% smaller than in the measured structure from which it began. The calculation leaves out thermal and zero-point expansion."]}, "run_times": {"this_property": ["r²SCAN single point, 2 runs (68 atoms): 13 s (18 k-points) and 21 s (60 k-points) on 16 vCPUs (AMD EPYC).", "r²SCAN single point with band energies, 2 runs (68 atoms, 18 k-points): 25 s (bands at 29 k-points) and 43 s (bands at 45 k-points) on 16 vCPUs.", "r²SCAN+SOC single point with band energies (68 atoms, 18 k-points, with a search for the band edges): 54 min on 16 vCPUs (AMD EPYC).", "Together these used 15 vCPU-hours."]}}